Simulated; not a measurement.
{"formula": "Sr2AlUS6", "space_group": "P2_1/c", "property": "altermagnetism and spin splitting", "method": {"name": "r²SCAN", "program": "dft", "known_error": "Its classing of a given order agreed with a second analysis for all 137 antiferromagnets in our tests, and r²SCAN overstated the largest splitting by 40% in the one metal that we set against photoemission (Yang et al., arXiv:2405.12575)."}, "notes": ["These values belong to the calculated collinear order, which may well not be the real one, and another order would have others.", "The remaining notes are on the crystal's structure and ground state.", "A partly filled 5f shell has several states in r²SCAN, and a calculation can end in one that is up to 0.1 eV per atom above the lowest, with another gap and another ranking of the magnetic orders.", "The moments on uranium are the spins alone, without the orbital moment, which opposes the spin and is usually as large or larger. The real moments on uranium, and their order, may be quite different, or they may vanish.", "r²SCAN puts the filled 5f levels of uranium too high and the empty ones too low, so the real gap may be much wider than r²SCAN's.", "With spin–orbit coupling a gap in r²SCAN is usually too narrow, so it needn't be nearer the real one than the gap without.", "r²SCAN can choose the wrong magnetic order, or give one to a crystal that really has none."], "caution": "Some of these results are doubtful; see the notes after them.", "structure": {"cell": {"a": 6.769, "b": 7.055, "c": 11.795, "beta": 124.49}, "sites": [["Sr", "4e", 0.2263, 0.0699, 0.7469], ["Al", "2a", 0, 0, 0], ["U", "2d", 0.5, 0, 0.5], ["S", "4e", 0.1463, 0.21, 0.4555], ["S", "4e", 0.2483, 0.6928, 0.4562], ["S", "4e", 0.3267, 0.0154, 0.2399]], "relaxed_in": "r²SCAN", "starting_structure": "a calculated one from the Alexandria database"}, "values": {"is_altermagnet": true, "largest_spin_moment_within_a_sphere_μB": 1.18, "wave_type": "d", "mean_splitting_in_the_top_1_eV_of_filled_states_eV": 0.014, "mean_splitting_in_the_bottom_1_eV_of_empty_states_eV": 0.01, "largest_splitting_in_those_filled_states_eV": 0.111, "is_clearly_below_other_sorts_of_order": false, "best_other_order_less_best_altermagnet_meV_per_magnetic_atom": 0.1}, "ground_state": {"method": "r²SCAN", "program": "dft", "energy_above_hull_meV_per_atom": 46, "magnetic_order": "antiferromagnetic"}, "notes_on_the_results": {"notes": ["In the calculated order, spins are parallel out to 6.77 Å, and opposed in all of the U–U pairs at 6.87 Å and in all at 6.92 Å. The real crystal's pattern can be another.", "It is an altermagnet, of d-wave type. No translation or inversion takes one spin's atoms to the other's, but a twofold screw rotation does. So the two spins' bands are split, with a sign that changes across two surfaces through Γ. Of the orders that were searched, the best that isn't an altermagnet lies within 0.5 meV per U of it, which is too close to rank. That compares the best order of each sort on the structure and k-points of the search's rougher runs, and so leaves out what each gains by relaxing. An order that alternates from cell to cell is no altermagnet. For each of the 7 distinct ways to double the cell, the one that is most like this order was also run, with no atom moved from this order's own relaxed structure. The lowest of those, which alternates across the (1 1 −1) planes, lies within 0.5 meV per U of it, which is too close to rank. The energy that is given for the best other order counts the lowest of the doubled cells too.", "The splittings leave out spin–orbit coupling, and are between each band and the same band of the other spin at its k-point. A mean splitting is over a mesh of 251 k-points that is skewed to keep off the planes where symmetry allows no splitting. The largest splitting found in the top 1 eV of the filled states is 0.11 eV, between −1.00 and −0.89 eV from the valence top, at a point near k = (0.17, 0.3, −0.04). Bands are paired in order of energy, which understates a splitting where they cross. Here k is in the reciprocal axes of the conventional cell."]}, "run_times": {"this_property": ["r²SCAN single point with band energies (20 atoms, 90 k-points, bands at 125 k-points, spin-polarised): 53 s on 16 vCPUs (Intel Xeon).", "r²SCAN single point, 8 runs (spin-polarised): from 34 s (20 atoms, 64 k-points) to 1.7 min (40 atoms, 32 k-points) on 16 vCPUs, summing to 10 min.", "Together these used 3.0 vCPU-hours."]}}